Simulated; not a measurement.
{"formula": "Ni9SnGe2", "space_group": "P4/mmm", "property": "Mössbauer parameters", "of": {"nucleus": "119Sn"}, "method": {"name": "r²SCAN", "program": "dft", "known_error": "In our tests its isomer shifts missed 27 measured ones by 0.12 mm/s on average, and its splittings were typically a quarter off, and too large for tin(II)."}, "notes": ["The parameters are for atoms at rest. Velocities are for the γ ray of 23.87 keV. The splitting has the sign of eQVzz, for the excited level's tabulated quadrupole moment Q of −132 mb (Stone, IAEA, INDC(NDS)-0833, 2021).", "The hyperfine field rests on the calculated magnetic order, leaves out its orbital and dipolar parts, and isn't given as a value. At Sb in Pd₂MnSb it was 15% too large (Phys. Rev. C 13, OSTI 7362589).", "The isomer shift is against CaSnO₃ or SnO₂, from the density at the nucleus by a straight line that is fitted to the measured shifts of 27 sites. How well it ranks similar crystals hasn't been tested.", "Spin–orbit coupling is left out, which can move the gradients at and beside Sn. In our tests it moved some heavy elements' by next to nothing, and Bi's in Bi₂Se₃ by over half.", "The gradients are those of the magnetic state, whose order, uneven filling of the orbitals or slight distortion can give a site a gradient or an asymmetry that the structure's symmetry forbids."], "caution": "The crystal's structure or ground state is in some doubt; see the notes after the results.", "structure": {"cell": {"a": 3.594, "c": 10.714}, "sites": [["Ni", "1a", 0, 0, 0], ["Ni", "2e", 0, 0.5, 0.5], ["Ni", "2g", 0, 0, 0.3388], ["Ni", "4i", 0, 0.5, 0.1781], ["Sn", "1c", 0.5, 0.5, 0], ["Ge", "2h", 0.5, 0.5, 0.3379]], "relaxed_in": "r²SCAN", "starting_structure": "a calculated one from the Alexandria database"}, "values": {"sites": {"Sn": {"isomer_shift_mm_per_s": 1.43, "quadrupole_splitting_mm_per_s": -0.17, "Vzz_1e21_V_per_m2": 2.05, "asymmetry": 0, "Vzz_axis": "along c", "contact_hyperfine_field_T": null}}}, "ground_state": {"method": "r²SCAN", "program": "dft", "energy_above_hull_meV_per_atom": 9, "magnetic_order": "ferromagnetic", "kind_of_order_is_decided_in_this_method": false}, "notes_on_the_results": {"notes": ["At Sn the calculation gives a contact hyperfine field of −1.5 T, counted as positive along the crystal's net spin moment.", "By Löwdin's projections, Sn's valence shell holds 1.46 s and 3.01 p electrons, of which the p orbital along the axis of Vzz holds 1.00 electrons, and the two across it 1.00 each on average. These counts move charge from anions to cations, so they compare only between sites with like neighbours, and to about 0.03 electron. In our tests an imbalance of under 0.2 electron followed the gradient poorly. In a few test crystals an s electron was worth about +3.6 mm/s of shift, and a p electron −0.4.", "The remaining notes are on the crystal's structure and ground state.", "The magnetic order is undecided, since the lowest states are too close to rank with confidence. DFT often gives a metal weak moments that the real one lacks, so this one's may not be real."]}, "run_times": {"this_property": ["r²SCAN single point with electric field gradients, 2 runs (12 atoms, spin-polarised): 68 s (600 k-points) and 87 s (1,296 k-points) on 16 vCPUs (AMD EPYC).", "r²SCAN single point (12 atoms, 600 k-points, spin-polarised): 68 s on 16 vCPUs (AMD EPYC).", "Together these used 59 vCPU-minutes."]}}